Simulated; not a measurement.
{"formula": "Mg3NiRh2Zn3", "space_group": "P-62m", "property": "plasma frequency and Fermi velocity", "method": {"name": "r²SCAN", "program": "The DFT code and BoltzTraP2 26.3.1", "known_error": "In our tests on 28 metals, its plasma frequencies missed the measured ones by 13% in the median and were mostly too high, most of all in the magnets Fe and FeSn, at 1.7 and 2.6 times the measured."}, "notes": ["BoltzTraP2 interpolated the bands from 336 irreducible k-points. The sums over the Fermi surface are at 300 K, without spin–orbit coupling. The plasma frequency is Drude's, unscreened. All electrons are taken to have one mean free path λ, which isn't calculated. Correlations that make electrons heavier are left out."], "structure": {"cell": {"a": 7.2, "c": 2.968}, "sites": [["Mg", "3f", 0.3828, 0, 0], ["Ni", "1a", 0, 0, 0], ["Rh", "2d", "1/3", "2/3", 0.5], ["Zn", "3g", 0.7194, 0, 0.5]], "relaxed_in": "r²SCAN", "starting_structure": "a calculated one from the Alexandria database"}, "values": {"plasma_frequency_eV": 5.21, "rms_fermi_velocity_1e5_m_per_s": 6.54, "resistivity_times_mean_free_path_1e-16_ohm_m2": 13.1, "lowest_plasma_frequency_eV": 4.25, "highest_plasma_frequency_eV": 5.63, "resistivity_times_mean_free_path_along_best_axis_1e-16_ohm_m2": 11.5, "resistivity_times_mean_free_path_along_worst_axis_1e-16_ohm_m2": 18.3}, "ground_state": {"method": "r²SCAN", "program": "dft", "energy_above_hull_meV_per_atom": 92, "magnetic_order": "none"}, "notes_on_the_results": {"notes": ["The plasma frequency is 5.63 eV in the ab plane and 4.25 along c, with a root mean square of 5.21. On their own k-mesh, these sums have 0.36 states per eV and atom at the Fermi level.", "The resistivity times λ is 11.5 × 10⁻¹⁶ Ω m² in the ab plane and 18.3 along c, with a harmonic mean of 13.1."]}, "run_times": {"this_property": ["r²SCAN single point with band energies, 2 runs (9 atoms, 468 k-points): 18 s (bands at 72 k-points) and 24 s (bands at 144 k-points) on 4 vCPUs (AMD EPYC).", "r²SCAN single point with band energies, 3 runs (9 atoms, 468 k-points): from 12 s (bands at 336 k-points) to 18 s (bands at 320 k-points) on 16 vCPUs (AMD EPYC), summing to 42 s.", "BoltzTraP2, band interpolation and Boltzmann transport, 3 runs (9 atoms, 6 bands): from 11 s (144 irreducible k-points) to 18 s (72 irreducible k-points) on 4 vCPUs (Intel Xeon), summing to 42 s.", "Together these used 17 vCPU-minutes."]}}